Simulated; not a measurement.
{"formula": "Mg6TiO8", "space_group": "Fm-3m", "property": "dielectric response", "method": {"name": "r²SCAN perturbation theory, at 0 K", "program": "dft", "known_error": "In our tests against measurements, in r²SCAN, electronic permittivities under 5, in transition metals' compounds, were typically 10% off (4 crystals), and static ones under 20 were 4% off (85, mostly measured at room temperature)."}, "notes": ["The indices and the reflectance, at normal incidence, hold well below the gap and above the vibrations, and the polarisability is by Clausius and Mossotti's relation.", "Tensors have x along a and y in the plane of a and b, and a Born tensor is that of the atom at its site's listed position, with a row for each direction of the field. An element's sites are numbered in the structure's order.", "The listed frequencies are harmonic, at Γ and transverse, with each degenerate set given once. Stability away from Γ wasn't calculated.", "The remaining notes are on the crystal's structure and ground state.", "In a wide-gap oxide of Ti, V, Nb, Ta, Mo or W, the gap in r²SCAN is typically 0 to 15% below the measured edge of absorption, by our tests."], "structure": {"cell": {"a": 8.427}, "sites": [["Mg", "24d", 0, 0.25, 0.25], ["Ti", "4a", 0, 0, 0], ["O", "8c", 0.25, 0.25, 0.25], ["O", "24e", 0.2319, 0, 0]], "relaxed_in": "r²SCAN", "starting_structure": "a calculated one, made by putting other elements into a structure from the Materials Project or the Crystallography Open Database and relaxing it with the learned potential PET-OMat"}, "values": {"static_permittivity": 11.9, "electronic_permittivity": 3.31, "ionic_permittivity": 8.63, "refractive_index": 1.82, "principal_refractive_indices": [1.818, 1.818, 1.818], "birefringence": 0.0, "reflectance_below_the_gap": 0.084, "electronic_polarisability_Å3_per_formula_unit": 15.5, "static_permittivity_tensor": [[11.9, 0, 0], [0, 11.9, 0], [0, 0, 11.9]], "electronic_permittivity_tensor": [[3.31, 0, 0], [0, 3.31, 0], [0, 0, 3.31]], "born_charges_e": [{"site": "Mg", "mean": 1.99, "tensor": [[2.01, 0, 0], [0, 1.98, 0.71], [0, 0.71, 1.98]]}, {"site": "Ti", "mean": 4.41}, {"site": "O1", "mean": -1.92}, {"site": "O2", "mean": -2.08, "tensor": [[-2.61, 0, 0], [0, -1.82, 0], [0, 0, -1.82]]}], "infrared_active_frequencies_cm-1": [211, 353, 393, 440, 536, 595], "permittivity_that_each_adds": [1.16, 3.25, 3.74, 0.12, 0.0, 0.36], "other_optical_frequencies_cm-1": [196, 281, 308, 336, 376, 416, 480, 551, 572, 671], "highest_polar_longitudinal_frequency_cm-1": 736}, "ground_state": {"method": "r²SCAN", "program": "dft", "energy_above_hull_meV_per_atom": 32, "magnetic_order": "none"}, "notes_on_the_results": {"notes": ["Of the 8.63 that the ions add to the mean permittivity, 3.74 comes from the vibration at 393 cm⁻¹ (kinetic energy 62% Mg and 38% O), 3.25 from that at 353 cm⁻¹ (69% Mg and 30% O) and 1.16 from that at 211 cm⁻¹ (51% Ti and 45% Mg). The polar vibrations' mean frequency, weighted by what each adds and taken over inverse squares, is 333 cm⁻¹.", "The lowest optical vibration's kinetic energy is 96% Mg, and the highest one's 100% O.", "The structure's symmetry forbids piezoelectricity."]}, "run_times": {"this_property": ["r²SCAN DFPT Γ-point phonons, permittivity and Born charges with their ground state (15 atoms, 4×4×4 k-mesh, further k-points of its own for the field's response): 20 s on 16 vCPUs (AMD EPYC)."]}}